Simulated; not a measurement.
{"subject": "A step of wet etching: the Ge–Ge bond of Ge(GeH₃)(OH)₂–GeH₃, attacked in water by HF, with 3 further water molecules", "context": "The cluster is a free molecule that stands for one site of germanium, with no lattice to hold it. The etchant is met in dilute HF. Clusters and etchants are crossed systematically, so this needn't be a workable etch, and one step's rate isn't a film's etch rate.", "cluster_smiles": "[OH][Ge:1]([OH])([GeH3])[GeH3:2]", "etchant_smiles": "[FH:3]", "numbered_atoms": "1 is the centre, 2 leaves it, and 3 or an atom like it attacks. Protons on N, O, S and halogens are free to move, so the names are of the starting forms.", "total_charge": 0, "method": {"search": "A learned potential (OrbMol-v2), with a correction for the solvent that we fitted to DFT, searched at random for the complexes, intermediates and saddles, with protons passing directly or by way of the other molecules. It kept only paths on which the named etchant breaks the named bond, though a water may bind the centre too, and which leave the cluster's other bonds whole. So an attack by another of the molecules, on another bond or on a capping group may be faster. Most of that search ran on a quicker network that we taught to copy the potential, which then refined the lowest. All structures are closed shells, so no path by way of radicals, or of the solid's own electrons and holes, was searched.", "structures_and_vibrations": "B3LYP-D4 in PySCF, in a C-PCM continuum of water with SMD's radii (but at least 2 Å for metals), then converged the lowest candidates, followed each saddle downhill to both its ends by relaxations in short steps, and gave the vibrations, by differences of its forces. Its basis is def2-SVP on H to F, and def2-TZVP on heavier atoms without the main groups' f functions, with diffuse functions on N, chalcogens and halogens. Every structure, vibration and energy here is from DFT or beyond. ", "energies": "Final energies are single points by PySCF, in the def2-TZVPD basis with density fitting, in SMD's continuum of water at 25 °C, with SMD18's radii for Br and I and at least 2 Å for each metal. Elements past Kr have def2's scalar-relativistic core potentials, and there is no other relativity, no spin–orbit coupling and no counterpoise correction. The second continuum is C-PCM, with 1.2 times the van der Waals radii (1.32 Å for H, and at least 2.4 Å for metals) and no surface tensions. The values in a vacuum are on the same structures. There most ions with two or more negative charges don't bind their last electrons, which only the basis holds in. CCSD(T) is a composite estimate of its basis limit in a vacuum, with ωB97M-V's solvation energy added: Hartree–Fock in quadruple zeta, MP2's correlation extrapolated from triple and quadruple zeta (both by PySCF), and Psi4's DLPNO-CCSD(T) less its local MP2 in triple zeta, with its normal cut-offs, but for a tight one on pairs and looser ones on triples. The bases are jun-cc-pV(n+d)Z for H, B to F and Al to Cl, cc-pwCVnZ for the d block, and aug-cc-pwCVnZ less its highest diffuse shell for the heavier p block, with core potentials from Cu on. The d block's outer cores and the heavier p block's d shells are correlated, and other cores are frozen. On 14 small reactions of ours, the local approximation was 0.014 eV (0.6% of their mean size) from canonical CCSD(T) on average, and at most 0.04 eV (3%), and bound every complex a little too weakly.", "charges_and_bond_orders": "Charges, Wiberg's bond orders (both in intrinsic atomic orbitals) and frontier levels are ωB97M-V's in SMD. Atoms are numbered by their lines in that point's own structure, and angles are in degrees.", "free_energies": "A free energy adds to each method's energy the zero-point and thermal terms of a rigid rotor and harmonic oscillator, with Grimme's free-rotor entropy for soft modes, at 1 mol/L. Each state is the lowest arrangement that was found for it, with no symmetry number or entropy of conformers, so values are for one bond. Changes of conformer and of hydrogen bonds, the moves of protons away from an intermediate's centre or within the reactants' and products' complexes, and a metal's uptake of water are all taken to be fast.", "barriers_and_rates": "The barrier is the largest rise in free energy along the path, from the separate reactants, their complex, or any intermediate that is reached before that rise's top. B3LYP-D4, with estimated thermal terms, judges which minima off the path are so reached. But where such a minimum seemed deep enough to raise the barrier, and its way in lay within about 30 kJ/mol of that top, ωB97M-V at 25 °C settles it for all methods. Every method's barrier is along the path that is lowest by ωB97M-V, which needn't be its own lowest. Rates are Eyring's, with no tunnelling or recrossing. The continuum is that of pure water at 25 °C at every temperature, which is a rough stand-in for a hot or concentrated bath, and its own entropy is counted in the energy. Bringing molecules together costs a gas's entropy here, so a barrier from the separate reactants probably grows too fast with temperature, by roughly 15 kJ/mol in 100 K, and these rates give no reliable activation energy."}, "known_errors": "These calculations missed their check against measurements, in every method. On 31 measured rates of molecules in water, ωB97M-V's barriers are 13 kJ/mol (17%) off on average, which is over a hundredfold in rate. It orders 49 of 53 clearly different pairs of molecules' rates rightly, but its differences are about as far off as the measured ones are large. Against 19 etch rates of Si, Ge and their compounds, each taken as one site's barrier, it's 27 kJ/mol (30%) off, and orders only 16 of 21 clear pairs rightly, so it doesn't predict selectivities. Its 22 activation energies are 30 kJ/mol (51%) too low on average. No molecule tested an oxidation, fluoride's attack on Si, or any bond of Si or Ge but Si–O, and nothing tested HfO₂, ZrO₂, a low-k film or any III–V compound but AlN. For bonds of Ge, ωB97M-V rightly makes SiGe slower than Si in TMAH, but with a barrier 40 kJ/mol (46%) too high. That of Ge in H₂O₂ is 57 (83%) too high, which wrongly makes it slower than Si there, though it really etches far faster. In our own tests, three new searches in place of the one, with an earlier and less thorough way of following them up, moved 102 barriers by 4 kJ/mol (6%) on average, 13 of them by over 10, and by at most 26. Converging and vibrating the structures again in a triple-zeta basis on every atom moved 21 smaller cases' barriers by 1.2 kJ/mol (1.4%) on average, and by at most 4. The forces leave out the grid's response. Adding it, on a finer grid, moved 34 structures' free energies by 0.3 kJ/mol on average (0.4% of a typical barrier), and by at most 3.", "separate_reactants": {"about": "The zero of every level is the cluster alone at 1 mol/L, and the etchant together with its waters at 1 mol/L, each in the continuum.", "cluster": {"centre": "Ge2", "centre's_charge": 0.92, "centre's_neighbours": [{"atoms": "Ge2–Ge5", "group": "GeH₃, which leaves", "length_ang": 2.448, "bond_order": 0.93, "charge": 0.25}, {"atoms": "Ge2–O1", "group": "OH", "length_ang": 1.833, "bond_order": 0.74, "charge": -0.89, "hydrogen_bonds_accepted": 0, "angle_from_the_leaving_atom": 109}, {"atoms": "Ge2–O3", "group": "OH", "length_ang": 1.833, "bond_order": 0.74, "charge": -0.89, "hydrogen_bonds_accepted": 0, "angle_from_the_leaving_atom": 109}, {"atoms": "Ge2–Ge4", "group": "GeH₃", "length_ang": 2.439, "bond_order": 0.95, "charge": 0.28, "angle_from_the_leaving_atom": 123}], "highest_filled_eV": -9.224, "lowest_empty_eV": 0.907}, "etchant_with_its_waters": {"molecules": "HF + 3 H₂O", "highest_filled_eV": -11.694}}, "mechanism": "associative: the centre takes a new group, and the bond breaks afterwards", "lowest_path_found": [{"point": "the reactants' complex", "molecules": "Ge₃H₈O₂ + HF + 3 H₂O", "free_energy_at_25_C_kJ_per_mol": {"ωB97M-V": 11.4, "PBE0-D3(BJ)": 7.4, "r²SCAN-D4": 6.6, "LC-ωPBE-D3(BJ)": 11.0, "ωB97M-V in C-PCM": 11.1}, "energy_without_thermal_terms_by_ωB97M-V_kJ_per_mol": -42.5, "centre": "Ge2", "centre's_charge": 0.88, "centre's_neighbours": [{"atoms": "Ge2–Ge5", "group": "GeH₃, which leaves", "length_ang": 2.444, "bond_order": 0.94, "charge": 0.28}, {"atoms": "Ge2–O1", "group": "OH", "length_ang": 1.827, "bond_order": 0.75, "charge": -0.85, "hydrogen_bonds_accepted": 1, "angle_from_the_leaving_atom": 110}, {"atoms": "Ge2–O3", "group": "OH", "length_ang": 1.861, "bond_order": 0.68, "charge": -0.79, "hydrogen_bonds_accepted": 1, "angle_from_the_leaving_atom": 104}, {"atoms": "Ge2–Ge4", "group": "GeH₃", "length_ang": 2.442, "bond_order": 0.95, "charge": 0.29, "angle_from_the_leaving_atom": 124}]}, {"point": "saddle 1", "what": "Between the two ends of its descents, Ge2–F6 forms, H18 moves from F6 to O8 and H21 moves from O8 to O7.", "unstable_mode_per_cm": "576i", "that_mode_mostly_changes": ["O8–H21", "O7–H21"], "free_energy_at_25_C_kJ_per_mol": {"ωB97M-V": 55.0, "PBE0-D3(BJ)": 52.9, "r²SCAN-D4": 44.8, "LC-ωPBE-D3(BJ)": 53.7, "ωB97M-V in C-PCM": 56.0}, "energy_without_thermal_terms_by_ωB97M-V_kJ_per_mol": 5.6, "note": "By ωB97M-V, with the thermal terms, it lies under a neighbouring minimum, and so is no barrier from that side.", "centre": "Ge2", "centre's_charge": 0.93, "centre's_neighbours": [{"atoms": "Ge2–Ge5", "group": "GeH₃, which leaves", "length_ang": 2.438, "bond_order": 0.94, "charge": 0.27}, {"atoms": "Ge2–O1", "group": "OH", "length_ang": 1.856, "bond_order": 0.7, "charge": -0.91, "hydrogen_bonds_accepted": 0, "angle_from_the_leaving_atom": 106}, {"atoms": "Ge2–O3", "group": "OH", "length_ang": 1.859, "bond_order": 0.67, "charge": -0.83, "hydrogen_bonds_accepted": 1, "angle_from_the_leaving_atom": 110}, {"atoms": "Ge2–Ge4", "group": "GeH₃", "length_ang": 2.434, "bond_order": 0.94, "charge": 0.28, "angle_from_the_leaving_atom": 125}, {"atoms": "Ge2–F6", "group": "F", "length_ang": 2.579, "bond_order": 0.11, "charge": -0.7, "hydrogen_bonds_accepted": 1, "angle_from_the_leaving_atom": 76}], "other_changing_bonds": [{"atoms": "F6–H18", "length_ang": 1.335, "bond_order": 0.26}, {"atoms": "O7–H21", "length_ang": 1.163, "bond_order": 0.47}, {"atoms": "O8–H18", "length_ang": 1.072, "bond_order": 0.58}, {"atoms": "O8–H21", "length_ang": 1.26, "bond_order": 0.38}]}, {"point": "intermediate 1", "what": "an adduct", "molecules": "Ge₃H₈O₂F⁻ + H₃O⁺ + 2 H₂O", "free_energy_at_25_C_kJ_per_mol": {"ωB97M-V": 58.1, "PBE0-D3(BJ)": 56.4, "r²SCAN-D4": 48.4, "LC-ωPBE-D3(BJ)": 59.5, "ωB97M-V in C-PCM": 57.4}, "energy_without_thermal_terms_by_ωB97M-V_kJ_per_mol": -1.4, "centre": "Ge2", "centre's_charge": 0.96, "centre's_neighbours": [{"atoms": "Ge2–Ge5", "group": "GeH₃, which leaves", "length_ang": 2.442, "bond_order": 0.93, "charge": 0.25}, {"atoms": "Ge2–O1", "group": "OH", "length_ang": 1.877, "bond_order": 0.63, "charge": -0.81, "hydrogen_bonds_accepted": 1, "angle_from_the_leaving_atom": 114}, {"atoms": "Ge2–O3", "group": "OH", "length_ang": 1.95, "bond_order": 0.54, "charge": -0.88, "hydrogen_bonds_accepted": 1, "angle_from_the_leaving_atom": 98}, {"atoms": "Ge2–Ge4", "group": "GeH₃", "length_ang": 2.441, "bond_order": 0.93, "charge": 0.25, "angle_from_the_leaving_atom": 129}, {"atoms": "Ge2–F6", "group": "F", "length_ang": 2.03, "bond_order": 0.34, "charge": -0.72, "hydrogen_bonds_accepted": 0, "angle_from_the_leaving_atom": 87}], "imaginary_modes_counted_as_real_per_cm": ["21i"]}, {"point": "saddle 2", "what": "Between the two ends of its descents, Ge2–Ge5 breaks.", "unstable_mode_per_cm": "39i", "that_mode_mostly_changes": ["Ge2–Ge5"], "free_energy_at_25_C_kJ_per_mol": {"ωB97M-V": 127.6, "PBE0-D3(BJ)": 127.1, "r²SCAN-D4": 120.7, "LC-ωPBE-D3(BJ)": 145.7, "ωB97M-V in C-PCM": 132.9}, "energy_without_thermal_terms_by_ωB97M-V_kJ_per_mol": 69.5, "centre": "Ge2", "centre's_charge": 1.37, "centre's_neighbours": [{"atoms": "Ge2–Ge5", "group": "GeH₃, which leaves", "length_ang": 3.616, "bond_order": 0.07, "charge": -0.38}, {"atoms": "Ge2–O1", "group": "OH", "length_ang": 1.802, "bond_order": 0.75, "charge": -0.83, "hydrogen_bonds_accepted": 1, "angle_from_the_leaving_atom": 68}, {"atoms": "Ge2–O3", "group": "OH", "length_ang": 1.821, "bond_order": 0.7, "charge": -0.81, "hydrogen_bonds_accepted": 1, "angle_from_the_leaving_atom": 82}, {"atoms": "Ge2–Ge4", "group": "GeH₃", "length_ang": 2.443, "bond_order": 0.91, "charge": 0.32, "angle_from_the_leaving_atom": 82}, {"atoms": "Ge2–F6", "group": "F", "length_ang": 1.791, "bond_order": 0.6, "charge": -0.59, "hydrogen_bonds_accepted": 0, "angle_from_the_leaving_atom": 164}]}, {"point": "intermediate 2", "what": "an intermediate with the bond broken and a new group on the centre", "molecules": "Ge₂H₅O₂F + GeH₃⁻ + H₃O⁺ + 2 H₂O", "free_energy_at_25_C_kJ_per_mol": {"ωB97M-V": 123.4, "PBE0-D3(BJ)": 121.0, "r²SCAN-D4": 114.2, "LC-ωPBE-D3(BJ)": 139.8, "ωB97M-V in C-PCM": 132.0}, "energy_without_thermal_terms_by_ωB97M-V_kJ_per_mol": 69.5, "centre": "Ge2", "centre's_charge": 1.4, "centre's_neighbours": [{"atoms": "Ge2–Ge5", "group": "GeH₃, which leaves", "length_ang": 4.198, "bond_order": 0, "charge": -0.36}, {"atoms": "Ge2–O1", "group": "OH", "length_ang": 1.803, "bond_order": 0.75, "charge": -0.83, "hydrogen_bonds_accepted": 1, "angle_from_the_leaving_atom": 141}, {"atoms": "Ge2–O3", "group": "OH", "length_ang": 1.797, "bond_order": 0.75, "charge": -0.82, "hydrogen_bonds_accepted": 1, "angle_from_the_leaving_atom": 49}, {"atoms": "Ge2–Ge4", "group": "GeH₃", "length_ang": 2.442, "bond_order": 0.9, "charge": 0.3, "angle_from_the_leaving_atom": 73}, {"atoms": "Ge2–F6", "group": "F", "length_ang": 1.795, "bond_order": 0.6, "charge": -0.59, "hydrogen_bonds_accepted": 0, "angle_from_the_leaving_atom": 107}]}, {"point": "saddle 3", "what": "Between the two ends of its descents, H10 moves from O1 to Ge5 and H20 moves from O7 to O1.", "unstable_mode_per_cm": "1353i", "that_mode_mostly_changes": ["O1–H10", "Ge5–H10"], "free_energy_at_25_C_kJ_per_mol": {"PBE0-D3(BJ)": 124.1, "r²SCAN-D4": 108.5, "LC-ωPBE-D3(BJ)": 140.0, "ωB97M-V in C-PCM": 131.9}, "energy_without_thermal_terms_by_ωB97M-V_kJ_per_mol": 91.7, "centre": "Ge2", "centre's_charge": 1.36, "centre's_neighbours": [{"atoms": "Ge2–Ge5", "group": "GeH₃, which leaves", "length_ang": 4.131, "bond_order": 0, "charge": -0.13}, {"atoms": "Ge2–O1", "group": "OH", "length_ang": 1.764, "bond_order": 0.86, "charge": -0.87, "hydrogen_bonds_accepted": 1, "angle_from_the_leaving_atom": 43}, {"atoms": "Ge2–O3", "group": "OH", "length_ang": 1.808, "bond_order": 0.75, "charge": -0.83, "hydrogen_bonds_accepted": 1, "angle_from_the_leaving_atom": 141}, {"atoms": "Ge2–Ge4", "group": "GeH₃", "length_ang": 2.439, "bond_order": 0.91, "charge": 0.31, "angle_from_the_leaving_atom": 79}, {"atoms": "Ge2–F6", "group": "F", "length_ang": 1.826, "bond_order": 0.55, "charge": -0.58, "hydrogen_bonds_accepted": 1, "angle_from_the_leaving_atom": 106}], "other_changing_bonds": [{"atoms": "O1–H10", "length_ang": 1.24, "bond_order": 0.39}, {"atoms": "O1–H20", "length_ang": 1.406, "bond_order": 0.27}, {"atoms": "Ge5–H10", "length_ang": 1.855, "bond_order": 0.54}, {"atoms": "O7–H20", "length_ang": 1.077, "bond_order": 0.56}]}, {"point": "the products' complex", "molecules": "Ge₂H₅O₂F + GeH₄ + 3 H₂O", "free_energy_at_25_C_kJ_per_mol": {"ωB97M-V": -6.5, "PBE0-D3(BJ)": 9.8, "r²SCAN-D4": -1.4, "LC-ωPBE-D3(BJ)": 0.1, "ωB97M-V in C-PCM": -7.6}, "energy_without_thermal_terms_by_ωB97M-V_kJ_per_mol": -50.3, "centre": "Ge2", "centre's_charge": 1.36, "centre's_neighbours": [{"atoms": "Ge2–Ge5", "group": "GeH₄, which leaves", "length_ang": 4.226, "bond_order": 0, "charge": 0.38}, {"atoms": "Ge2–O1", "group": "OH", "length_ang": 1.782, "bond_order": 0.81, "charge": -0.88, "hydrogen_bonds_accepted": 0}, {"atoms": "Ge2–O3", "group": "OH", "length_ang": 1.782, "bond_order": 0.82, "charge": -0.89, "hydrogen_bonds_accepted": 0}, {"atoms": "Ge2–Ge4", "group": "GeH₃", "length_ang": 2.434, "bond_order": 0.93, "charge": 0.32}, {"atoms": "Ge2–F6", "group": "F", "length_ang": 1.824, "bond_order": 0.54, "charge": -0.58, "hydrogen_bonds_accepted": 1}], "imaginary_modes_counted_as_real_per_cm": ["28i"]}], "barrier": {"at_25_C_kJ_per_mol": {"PBE0-D3(BJ)": 127.1, "r²SCAN-D4": 120.7, "LC-ωPBE-D3(BJ)": 145.7, "ωB97M-V in C-PCM": 132.9}, "range_over_the_methods_kJ_per_mol": 25.0, "that_range_as_percent_of_ωB97M-V's_barrier": 19, "by_ωB97M-V_it_runs": "from the separate reactants to saddle 3", "its_parts_by_ωB97M-V_kJ_per_mol": {"energy_in_a_vacuum": 94.5, "the_continuum": -2.8, "zero_point_energy": -10.7, "thermal_enthalpy": 0.1, "minus_T_times_entropy": 49.3}, "the_same_rise_by_the_structures'_B3LYP-D4_kJ_per_mol": 126.5}, "rates": [{"celsius": 25, "log10_of_the_rate_per_second_with_1_mol_per_L_of_etchant": {"ωB97M-V": -10.1, "PBE0-D3(BJ)": -9.5, "r²SCAN-D4": -8.3, "LC-ωPBE-D3(BJ)": -12.7, "ωB97M-V in C-PCM": -10.5}, "log10_of_the_dilute_rate_constant_from_the_separate_reactants_by_ωB97M-V_L_per_mol_s": -10.1}, {"celsius": 80, "barrier_by_ωB97M-V_kJ_per_mol": 140.3, "log10_of_the_rate_per_second_with_1_mol_per_L_of_etchant": {"ωB97M-V": -7.9, "PBE0-D3(BJ)": -7.5, "r²SCAN-D4": -6.6, "LC-ωPBE-D3(BJ)": -10.3, "ωB97M-V in C-PCM": -8.4}}], "another_path": {"mechanism": "direct: no adduct of the new group was found to lie on the path", "points": ["the reactants' complex", {"point": "saddle 4", "what": "Between the two ends of its descents, Ge2–F6 forms and Ge2–Ge5 breaks.", "unstable_mode_per_cm": "44i", "that_mode_mostly_changes": ["Ge2–Ge5"], "free_energy_at_25_C_kJ_per_mol": {"ωB97M-V": 134.9, "PBE0-D3(BJ)": 136.5, "r²SCAN-D4": 127.8, "LC-ωPBE-D3(BJ)": 154.4, "ωB97M-V in C-PCM": 141.6}, "energy_without_thermal_terms_by_ωB97M-V_kJ_per_mol": 74.4, "centre": "Ge2", "centre's_charge": 1.35, "centre's_neighbours": [{"atoms": "Ge2–Ge5", "group": "GeH₃, which leaves", "length_ang": 3.595, "bond_order": 0.09, "charge": -0.4}, {"atoms": "Ge2–O1", "group": "OH", "length_ang": 1.817, "bond_order": 0.72, "charge": -0.81, "hydrogen_bonds_accepted": 1, "angle_from_the_leaving_atom": 88}, {"atoms": "Ge2–O3", "group": "OH", "length_ang": 1.798, "bond_order": 0.76, "charge": -0.83, "hydrogen_bonds_accepted": 1, "angle_from_the_leaving_atom": 68}, {"atoms": "Ge2–Ge4", "group": "GeH₃", "length_ang": 2.442, "bond_order": 0.91, "charge": 0.33, "angle_from_the_leaving_atom": 79}, {"atoms": "Ge2–F6", "group": "F", "length_ang": 1.816, "bond_order": 0.56, "charge": -0.57, "hydrogen_bonds_accepted": 1, "angle_from_the_leaving_atom": 164}]}, "intermediate 2", "saddle 3", "the products' complex"], "barrier_at_25_C_kJ_per_mol": {"ωB97M-V": 134.9, "PBE0-D3(BJ)": 136.5, "r²SCAN-D4": 127.8, "LC-ωPBE-D3(BJ)": 154.4, "ωB97M-V in C-PCM": 141.6}}, "other_minima": [{"point": "intermediate 3", "what": "an adduct", "molecules": "Ge₃H₉O₂F + 3 H₂O", "free_energy_at_25_C_kJ_per_mol": {"ωB97M-V": 14.4, "PBE0-D3(BJ)": 21.6, "r²SCAN-D4": 17.2, "LC-ωPBE-D3(BJ)": 20.8, "ωB97M-V in C-PCM": 11.2}, "energy_without_thermal_terms_by_ωB97M-V_kJ_per_mol": -44.0, "centre": "Ge2", "centre's_charge": 0.95, "centre's_neighbours": [{"atoms": "Ge2–Ge5", "group": "GeH₃, which leaves", "length_ang": 2.446, "bond_order": 0.93, "charge": 0.27}, {"atoms": "Ge2–O1", "group": "OH₂", "length_ang": 2.329, "bond_order": 0.24, "charge": -0.76, "hydrogen_bonds_accepted": 0, "angle_from_the_leaving_atom": 87}, {"atoms": "Ge2–O3", "group": "OH", "length_ang": 1.843, "bond_order": 0.7, "charge": -0.84, "hydrogen_bonds_accepted": 1, "angle_from_the_leaving_atom": 115}, {"atoms": "Ge2–Ge4", "group": "GeH₃", "length_ang": 2.445, "bond_order": 0.93, "charge": 0.28, "angle_from_the_leaving_atom": 129}, {"atoms": "Ge2–F6", "group": "F", "length_ang": 1.888, "bond_order": 0.48, "charge": -0.66, "hydrogen_bonds_accepted": 0, "angle_from_the_leaving_atom": 96}]}], "net_reaction": {"about": "That bond's reaction with the neutral reagent, between separate molecules in the continuum with no explicit water, each at 1 mol/L but for water, which is pure. Against eight measured equilibria, ωB97M-V's net reactions are 28 kJ/mol (109%) too favourable for the four in which HF replaces a borate's OH, and 6 (47%) off on average for the rest. Against the NBS tables (Wagman et al., J. Phys. Chem. Ref. Data 11, Suppl. 2, 1982), ωB97M-V in SMD hydrates a lone HF 14 kJ/mol (43%) too weakly, and a water 4 kJ/mol (16%) too strongly, which by itself makes the side with HF too high.", "smiles": "F + [OH][Ge]([OH])([GeH3])[GeH3] >> [GeH4] + [OH][Ge]([OH])([F])[GeH3]", "free_energy_at_25_C_kJ_per_mol": {"ωB97M-V": -57.6, "PBE0-D3(BJ)": -43.6, "r²SCAN-D4": -58.6, "LC-ωPBE-D3(BJ)": -52.6, "CCSD(T)": -48.6, "ωB97M-V in C-PCM": -55.9}, "energy_without_thermal_terms_by_ωB97M-V_kJ_per_mol": -48.8}, "other_saddles_or_held_points": {"about": "These are the structures' own B3LYP-D4 energies, with no thermal terms, above the reactants' complex. None is on the paths above.", "list": [{"between": ["the reactants' complex", "intermediate 3"], "is_a_saddle": true, "energy_kJ_per_mol": 40.4, "changing_bonds_ang": ["Ge–F 2.92", "O–H 1.14", "F–H 1.30", "O–H 1.09", "O–H 1.29"]}, {"between": ["intermediate 2", "a side reaction's product"], "is_a_saddle": true, "energy_kJ_per_mol": 137.4, "changing_bonds_ang": ["O–H 1.44", "Ge–Ge 3.56", "O–H 1.06"]}, {"between": ["intermediate 2", "an intermediate with the bond broken and a new group on the centre"], "is_a_saddle": true, "energy_kJ_per_mol": 137.7, "changing_bonds_ang": ["O–H 1.19", "O–H 1.23"]}, {"between": ["an intermediate with the bond broken and a new group on the centre", "a side reaction's product"], "is_a_saddle": true, "energy_kJ_per_mol": 138.6, "changing_bonds_ang": ["Ge–Ge 3.61"]}]}, "starts_in_the_search": 9148, "series": ["Ge–GeH₃, with OH or GeH₃ on the centre, in which what changes is the number of GeH₃ groups on the centre", "Ge(GeH₃)–GeH₃, with H or OH on the centre, in which what changes is the number of OH groups on the centre", "Ge(GeH₃)–GeH₃, with OH or F on the centre, in which what changes is the number of F groups on the centre", "M(OH)₂ with two M′H₃ groups, one of which leaves, in which what changes is the elements M and M′", "Ge(GeH₃)(OH)₂–GeH₃ with each etchant"], "structures_ang": {"the separate cluster": ["O -1.349 -1.132 1.211", "Ge -0.415 0.057 0.174", "O -1.645 1.314 -0.341", "Ge 1.050 1.229 1.732", "Ge 0.430 -1.097 -1.813", "H -1.805 -1.797 0.670", "H -2.152 1.022 -1.116", "H 0.211 1.858 2.860", "H 2.054 0.228 2.332", "H 1.812 2.332 0.977", "H 1.154 -0.086 -2.721", "H 1.410 -2.206 -1.389", "H -0.755 -1.722 -2.577"], "the reactants' complex": ["O 1.039 1.004 0.200", "Ge -0.523 0.523 -0.616", "O -0.985 -1.060 0.246", "Ge 0.077 -0.008 -2.923", "Ge -2.315 2.067 -0.004", "F -1.190 -0.898 2.621", "O 0.395 1.344 2.863", "O 0.871 -2.884 -0.411", "O 2.835 -1.033 -0.006", "H 0.877 1.209 1.155", "H -0.349 -1.797 0.020", "H 1.452 -0.696 -2.948", "H 0.128 1.299 -3.733", "H -0.996 -0.942 -3.509", "H -1.914 3.485 -0.447", "H -3.609 1.645 -0.722", "H -2.526 2.032 1.519", "H -1.108 -0.987 1.582", "H -0.174 2.120 2.988", "H -0.217 0.578 2.894", "H 1.655 -2.292 -0.275", "H 0.971 -3.596 0.239", "H 2.235 -0.245 0.067", "H 3.370 -0.867 -0.797"], "saddle 1": ["O -2.629 0.779 -1.416", "Ge -1.044 1.041 -0.486", "O -1.343 -0.133 0.923", "Ge -1.274 3.343 0.270", "Ge 0.745 0.203 -1.916", "F 1.102 1.510 0.866", "O 0.369 -1.972 1.522", "O 2.217 -0.429 1.750", "O 0.764 -3.553 -0.592", "H -2.603 -0.038 -1.939", "H -2.279 -0.393 0.939", "H -2.620 3.934 -0.206", "H -0.131 4.199 -0.304", "H -1.228 3.391 1.808", "H 0.134 -0.533 -3.131", "H 1.666 -0.767 -1.160", "H 1.573 1.395 -2.431", "H 1.753 0.464 1.379", "H 0.510 -2.569 0.731", "H -0.363 -1.316 1.268", "H 1.297 -1.285 1.656", "H 2.420 -0.281 2.687", "H -0.043 -4.009 -0.880", "H 1.004 -2.981 -1.339"], "intermediate 1": ["O -0.459 -1.049 1.299", "Ge -1.226 0.375 0.348", "O 0.092 1.589 1.116", "Ge -0.407 0.678 -1.931", "Ge -3.216 1.331 1.391", "F -2.449 -1.078 -0.371", "O 1.979 -2.547 -1.627", "O 1.962 -1.445 0.739", "O 2.589 1.014 0.642", "H -0.990 -1.837 1.096", "H -0.062 1.745 2.061", "H 0.910 1.480 -1.987", "H -0.171 -0.695 -2.599", "H -1.464 1.424 -2.773", "H -3.903 0.269 2.275", "H -4.219 1.771 0.303", "H -2.881 2.558 2.267", "H 2.316 -0.473 0.656", "H 2.841 -2.511 -2.072", "H 1.382 -2.033 -2.197", "H 2.000 -1.865 -0.182", "H 0.948 -1.329 0.983", "H 1.637 1.314 0.821", "H 2.789 1.316 -0.258"], "saddle 2": ["O 0.609 -1.826 0.276", "Ge 1.649 -0.747 -0.725", "O 0.538 0.333 -1.681", "Ge 3.685 0.277 0.155", "Ge 0.145 1.010 2.055", "F 2.017 -1.947 -2.002", "O -1.767 -2.544 -0.841", "O -2.006 -0.128 -1.607", "O -3.085 1.270 0.258", "H 0.361 -1.268 1.057", "H 0.750 1.274 -1.566", "H 3.353 1.756 0.374", "H 4.781 0.074 -0.900", "H 3.994 -0.456 1.464", "H 0.258 2.366 1.216", "H -1.432 1.184 2.338", "H 0.579 1.665 3.445", "H -2.386 -2.825 -0.149", "H -2.017 -1.115 -1.298", "H -0.898 -2.402 -0.383", "H -2.431 0.441 -0.867", "H -1.017 0.113 -1.651", "H -3.205 2.198 0.000", "H -2.477 1.297 1.030"], "intermediate 2": ["O 1.868 -2.262 -0.137", "Ge 1.611 -0.711 -1.019", "O -0.132 -0.872 -1.425", "Ge 2.390 1.381 -0.027", "Ge -1.352 2.177 -1.728", "F 2.418 -1.034 -2.590", "O 0.094 -2.842 1.863", "O -1.665 -1.541 0.553", "O -2.143 0.752 1.619", "H 2.790 -2.374 0.150", "H -0.516 0.039 -1.649", "H 1.331 1.761 1.012", "H 2.480 2.394 -1.171", "H 3.755 1.089 0.607", "H -2.683 2.686 -2.450", "H -1.833 2.646 -0.263", "H -0.521 3.513 -1.995", "H 0.369 -2.416 2.690", "H -1.023 -2.062 1.170", "H 0.824 -2.664 1.218", "H -1.886 -0.645 1.002", "H -1.099 -1.309 -0.264", "H -3.060 0.865 1.916", "H -2.018 1.428 0.917"], "saddle 3": ["O 0.641 -0.521 -0.033", "Ge 0.075 1.126 0.246", "O -0.115 1.186 2.043", "Ge 1.179 2.989 -0.875", "Ge 2.205 -0.863 -2.682", "F -1.672 1.084 -0.283", "O -0.852 -2.249 0.928", "O -0.991 -1.106 3.248", "O -2.983 -1.359 -0.285", "H 1.259 -0.683 -1.097", "H -0.359 2.065 2.378", "H 0.496 4.277 -0.400", "H 2.654 2.933 -0.462", "H 0.993 2.753 -2.377", "H 3.434 0.103 -2.892", "H 2.890 -2.240 -3.033", "H 1.432 -0.601 -4.031", "H -2.669 -0.432 -0.325", "H -1.738 -2.019 0.491", "H -0.164 -1.554 0.479", "H -0.663 -0.230 2.926", "H -0.334 -1.408 3.895", "H -0.926 -1.917 1.889", "H -3.791 -1.333 0.252"], "the products' complex": ["O 1.009 0.591 -0.608", "Ge -0.510 1.388 -0.127", "O -0.236 2.486 1.250", "Ge -1.785 2.336 -1.970", "Ge -0.394 -1.969 -2.691", "F -1.454 0.039 0.658", "O 2.034 -0.826 1.510", "O -0.251 -2.284 1.548", "O 1.590 1.442 2.984", "H 0.060 -0.729 -3.479", "H 0.417 2.119 1.906", "H -0.791 3.105 -2.848", "H -2.423 1.163 -2.721", "H -2.839 3.264 -1.354", "H 0.763 -2.481 -1.816", "H -1.594 -1.607 -1.804", "H -0.808 -3.075 -3.681", "H 1.196 1.199 3.836", "H 2.852 -1.344 1.463", "H 1.448 0.095 0.128", "H -0.602 -2.501 2.425", "H -0.779 -1.516 1.247", "H 1.290 -1.476 1.599", "H 1.806 0.584 2.546"], "saddle 4": ["O 0.084 -0.752 1.108", "Ge 0.574 0.749 0.209", "O -0.252 0.586 -1.380", "Ge 2.838 1.618 0.494", "Ge 2.426 -1.363 -2.036", "F -0.591 1.944 0.924", "O -2.665 -0.684 -1.391", "O -2.491 -1.096 1.106", "O -3.056 1.257 1.966", "H 0.591 -0.902 1.923", "H 0.385 0.043 -1.915", "H 3.729 0.401 0.756", "H 2.797 2.584 1.686", "H 3.174 2.325 -0.822", "H 2.956 -2.387 -0.932", "H 2.241 -2.467 -3.177", "H 3.877 -0.899 -2.513", "H -2.598 -1.480 -1.941", "H -2.644 -1.002 0.083", "H -1.789 -0.223 -1.480", "H -1.480 -1.064 1.198", "H -2.805 -0.207 1.512", "H -2.205 1.659 1.694", "H -3.097 1.361 2.930"], "intermediate 3": ["O 0.131 1.216 0.101", "Ge 0.357 -0.946 0.936", "O 0.439 -1.368 -0.856", "Ge 2.459 -0.109 1.863", "Ge -1.911 -0.691 1.816", "F 0.571 -2.758 1.421", "O 2.140 1.630 -1.724", "O -1.819 -0.951 -2.305", "O -2.258 1.487 -1.182", "H 0.827 1.404 -0.576", "H 0.677 -2.306 -0.936", "H 2.192 1.150 2.706", "H 3.419 0.246 0.710", "H 3.106 -1.192 2.747", "H -2.037 -1.545 3.093", "H -2.209 0.780 2.151", "H -2.919 -1.196 0.767", "H 2.372 2.563 -1.858", "H 2.922 1.245 -1.296", "H -0.976 -1.131 -1.812", "H -1.561 -0.893 -3.237", "H -2.206 0.607 -1.636", "H -2.977 1.397 -0.538", "H -0.737 1.361 -0.357"]}, "run_times": ["search by a learned potential (OrbMol-v2) plus a model of solvation (24 atoms): 618 s on 32 vCPUs (AMD EPYC).", "convergence of saddles, with the descents to their ends, by B3LYP-D4 in C-PCM water, in PySCF, 8 runs (24 atoms): 523 to 1,481 s each on 8 vCPUs (AMD EPYC, Intel Xeon).", "relaxation of the lowest candidates by B3LYP-D4 in C-PCM water, in PySCF, 5 runs (24 atoms): 287 to 512 s each on 8 vCPUs (AMD EPYC, Intel Xeon).", "vibrations by B3LYP-D4 in C-PCM water, in PySCF, 10 runs (13 to 24 atoms): 180 to 940 s each on 16 vCPUs (AMD EPYC, Intel Xeon).", "search by a learned potential (OrbMol-v2) plus a model of solvation, 2 runs (11 to 13 atoms): 85 to 238 s each on 16 vCPUs (AMD EPYC, Intel Xeon).", "relaxation of the lowest candidates by B3LYP-D4 in C-PCM water, in PySCF, 5 runs (2 to 13 atoms): 12 to 264 s each on 4 vCPUs (AMD EPYC).", "vibrations by B3LYP-D4 in C-PCM water, in PySCF, 4 runs (2 to 11 atoms): 7 to 180 s each on 4 vCPUs (AMD EPYC).", "search by a learned potential (OrbMol-v2) plus a model of solvation, 3 runs (2 to 10 atoms): 11 to 206 s each on 4 vCPUs (AMD EPYC).", "def2-TZVPD single points in PySCF, in four functionals in SMD water, and in ωB97M-V also in C-PCM and a vacuum, 14 runs (2 to 24 atoms): 11 to 991 s each on 4 vCPUs (AMD EPYC, Intel Xeon)."]}